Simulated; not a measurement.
{"material": "TiN on GaP(001)", "family": "semiconductors under one contact", "design": {"semiconductor": "GaP", "face": "(001)", "contact": "TiN"}, "name": "TiN on GaP(001)", "semiconductor": "GaP", "semiconductor_face": "(001)", "contact": "TiN", "contact_structure": "rock salt", "contact_space_group": "Fm-3m", "spin": "none, so any magnetic order is left out", "terminating_element": null, "segregated_element": null, "method": "Periodic cells of alternating semiconductor and contact, each with two interfaces and its own orientation of the contact, which takes the strain. The learned potential PET-MAD chose each cell's endings and arrangement. Our DFT code then relaxed all but the semiconductor's middle in r²SCAN (PAW, 480 eV). A barrier joins r²SCAN's Fermi level to the bulk's HSE06 band edges through the electrostatic potential in that middle, with spin–orbit coupling in the valence edge. It and the interface energy are means of the cell's two interfaces. The interface energy is against the bulk semiconductor and the strained contact, whose strain energy is the learned potential's, at the chemical potentials given, which are in the middle of any range that is left free, and against the pure element for any added atoms. That with no reservoir has each cell at the potentials that favour it least, of those that the two crystals allow. A relaxation has settled once its forces are under 0.12 eV/Å and the next step promises under 0.03 eV, or once they are under 0.35 eV/Å and two steps have gained under 0.03 eV.", "check_against_measurements": {"summary": "The calculated electron barriers were compared with 84 published values, for cleanly laid metals and a few silicides on 16 semiconductors, and their difference between two semiconductors under one contact was 0.42 eV off (root mean square), or 0.38 eV without two partly finished cases. Diamond, SiC, GaN and ZnO were then set aside, as their barriers had been 0.6 to 1.2 eV off in separate checks of changing the contact, and on the other eleven it was 0.30 eV off, against 0.58 eV for predicting none, with barriers that were 0.16 eV too low on average, and nearly 0.4 eV on ZnS, ZnTe and CdTe. The difference between two contacts on one III–V crystal was worse than predicting none, and so was that between two nitrides or other such compounds on Si or Ge. On Ge, counting a later comparison, six of the seven contacts that were calculated under 0.35 eV measure 0.49 to 0.60. The ordered alloys, InAs, GaSb, AlSb, AlP, BP, BAs, BeTe, CdSe, the polar faces of CdS, compound contacts on any of these but Si and Ge, hole barriers, interface energies and the effect of changing the face are unchecked.", "properties": {"electron barrier": {"bar": "missed, with an error in a change of 0.42 eV, against a bar of 0.40 and 1.50 for predicting no change, once two partly finished cases are counted", "least_change_taken_as_resolved": "0.45 eV"}}, "failed": {"a barrier's change between two contacts on one III–V crystal": "an error in a change of 0.22 eV, against a bar of 0.40 and 0.17 for predicting no change", "a barrier's change between two nitrides or other such compounds on Si or Ge": "an error in a change of 0.36 eV, against a bar of 0.40 and 0.26 for predicting no change"}}, "notes": ["every interface is clean and at 0 K; the search lets the outer 3 to 4 Å of each crystal mix, which for a reactive metal can take up most or all of the contact, as that may be only 11 Å thick", "the search is short and can miss the lowest arrangement, and the barriers have no image lowering or band bending", "the k-mesh is shifted to leave out the zone's centre, so states at a band's very edge aren't sampled; a negative barrier means that the Fermi level lies in the band, and its size is rough", "VASP supplied the band edges' small steps from the k-mesh to the true extrema, and the spin–orbit shift"], "caution": "Some of these results are doubtful; see the notes after them.", "electron_barrier_eV": 1.14, "hole_barrier_eV": 1.09, "hse06_band_gap_eV": 2.23, "interface_energy_J_per_m2": 1.89, "interface_energy_with_no_reservoir_J_per_m2": 3.27, "values_are": "means over the cells", "cells_without_a_result": 0, "barrier_standard_error_eV": 0.12, "barrier_standard_error_is": "from these cells' scatter", "chemical_potentials_against_the_elements_eV": {"Ga": -0.53, "P": -0.53, "Ti": -1.95, "N": -1.95}, "cells": [{"contact_face": "(111)", "contact_strains_percent": [5.1, 1.2], "area_angstrom2": 74.3, "formula": "Ga40N45P45Ti54", "electron_barrier_eV": 1.02, "hole_barrier_eV": 1.21, "interface_energy_J_per_m2": 1.72, "k_mesh": [6, 2, 1], "largest_force_eV_per_angstrom": 0.098, "relaxation_settled": true, "thickest_mixed_layer_angstrom": 0.0, "contact_atoms": 99, "contact_atoms_over_3.6_angstrom_from_the_semiconductors": 63, "structure_from_the_learned_potential": {"lattice_angstrom": [[3.854, 3.854, 0.0], [-11.561, 7.707, 0.0], [6.981, -2.007, 37.291]], "species": ["Ti", "Ti", "Ti", "Ti", "Ti", "Ti", "Ti", "Ti", "Ti", "N", "N", "N", "N", "N", "N", "N", "N", "N", "Ti", "Ti", "Ti", "Ti", "Ti", "Ti", "Ti", "Ti", "Ti", "P", "P", "P", "P", "P", "Ga", "Ga", "Ga", "Ga", "Ga", "P", "P", "P", "P", "P", "Ga", "Ga", "Ga", "Ga", "Ga", "P", "P", "P", "P", "P", "Ga", "Ga", "Ga", "Ga", "Ga", "P", "P", "P", "P", "P", "Ga", "Ga", "Ga", "Ga", "Ga", "P", "P", "P", "P", "P", "Ga", "Ga", "Ga", "Ga", "Ga", "P", "P", "P", "P", "P", "Ga", "Ga", "Ga", "Ga", "Ga", "P", "P", "P", "P", "P", "Ga", "Ga", "Ga", "Ga", "Ga", "P", "P", "P", "P", "P", "Ga", "Ga", "Ga", "Ga", "Ga", "P", "P", "P", "P", "P", "Ti", "Ti", "Ti", "Ti", "Ti", "Ti", "Ti", "Ti", "Ti", "N", "N", "N", "N", "N", "N", "N", "N", "N", "Ti", "Ti", "Ti", "Ti", "Ti", "Ti", "Ti", "Ti", "Ti", "N", "N", "N", "N", "N", "N", "N", "N", "N", "Ti", "Ti", "Ti", "Ti", "Ti", "Ti", "Ti", "Ti", "Ti", "N", "N", "N", "N", "N", "N", "N", "N", "N", "Ti", "Ti", "Ti", "Ti", "Ti", "Ti", "Ti", "Ti", "Ti", "N", "N", "N", "N", "N", "N", "N", "N", "N"], "cartesian_positions_angstrom": [[-1.125, 6.375, -14.359], [-1.992, 3.361, -14.355], [-3.236, 8.494, -14.352], [-6.254, 7.632, -14.348], [-4.129, 5.5, -14.347], [-9.279, 6.805, -14.337], [1.047, 4.199, -14.338], [0.167, 1.225, -14.33], [-8.39, 9.784, -14.327], [0.578, 5.922, -13.229], [-7.536, 6.329, -13.226], [-6.696, 9.366, -13.166], [-0.251, 2.916, -13.164], [-2.403, 5.088, -13.166], [-4.534, 7.219, -13.144], [-5.39, 4.233, -13.123], [-9.662, 8.507, -13.108], [2.734, 3.812, -13.106], [-0.675, 4.629, -12.14], [-4.987, 8.951, -12.125], [-2.866, 6.76, -12.111], [-7.916, 8.015, -12.057], [-3.687, 3.794, -12.054], [-1.592, 1.71, -12.043], [1.455, 2.465, -12.039], [-7.179, 11.123, -12.024], [-5.823, 5.943, -12.013], [-3.885, 5.561, -10.246], [0.041, 5.898, -10.229], [-7.709, 6.076, -10.215], [0.077, 1.519, -10.218], [-7.782, 9.592, -10.201], [-1.92, 5.784, -8.86], [-5.805, 9.667, -8.842], [-1.893, 1.892, -8.86], [-5.782, 5.803, -8.838], [-9.634, 9.633, -8.771], [-1.896, 3.841, -7.527], [-5.753, 7.727, -7.501], [-1.952, 7.714, -7.511], [1.899, 3.86, -7.468], [-9.634, 7.701, -7.451], [-7.719, 11.56, -6.113], [-3.849, 7.712, -6.113], [-7.687, 7.707, -6.123], [-0.013, 3.859, -6.107], [-3.849, 3.852, -6.152], [0.0, 1.927, -4.769], [-7.708, 5.781, -4.769], [-7.708, 9.634, -4.769], [0.0, 5.781, -4.769], [-3.854, 5.781, -4.769], [-5.781, 9.634, -3.406], [-1.927, 5.781, -3.406], [-5.781, 5.781, -3.406], [1.927, 1.927, -3.406], [-1.927, 1.927, -3.406], [-9.634, 7.708, -2.044], [-1.927, 7.708, -2.044], [-5.781, 7.708, -2.044], [1.927, 3.854, -2.044], [-1.927, 3.854, -2.044], [-3.854, 7.708, -0.681], [0.0, 3.854, -0.681], [-3.854, 3.854, -0.681], [-7.708, 7.708, -0.681], [3.854, 3.854, -0.681], [-7.708, 5.781, 0.681], [0.0, 5.781, 0.681], [-3.854, 5.781, 0.681], [-7.708, 9.634, 0.681], [0.0, 1.927, 0.681], [-1.927, 5.781, 2.044], [-9.634, 9.634, 2.044], [-1.927, 1.927, 2.044], [-5.781, 5.781, 2.044], [-5.781, 9.634, 2.044], [-1.927, 7.708, 3.406], [1.927, 3.854, 3.406], [-1.927, 3.854, 3.406], [-5.781, 7.708, 3.406], [-9.634, 7.708, 3.406], [0.0, 3.854, 4.769], [-7.708, 7.708, 4.769], [3.854, 3.854, 4.769], [-3.854, 3.854, 4.769], [-3.854, 7.708, 4.769], [-0.0, 5.785, 6.131], [-7.713, 9.626, 6.13], [0.007, 1.927, 6.13], [-3.873, 5.783, 6.139], [-7.695, 5.778, 6.149], [-1.938, 5.799, 7.468], [-1.92, 1.942, 7.476], [-5.785, 9.628, 7.476], [-9.631, 9.612, 7.494], [-5.778, 5.777, 7.539], [1.932, 3.856, 8.813], [-1.931, 3.884, 8.829], [-9.66, 7.676, 8.867], [-5.79, 7.734, 8.883], [-1.915, 7.675, 8.898], [0.002, 3.852, 10.137], [-7.736, 7.704, 10.204], [-0.037, 0.03, 10.21], [-3.857, 7.699, 10.23], [-3.815, 3.824, 10.226], [0.041, 2.004, 11.57], [-7.997, 9.632, 11.585], [0.417, 5.705, 11.588], [-3.976, 5.739, 11.599], [-7.494, 5.811, 11.618], [-7.88, 7.747, 13.387], [-1.497, 1.4, 13.39], [-0.547, 4.328, 13.408], [-3.652, 3.513, 13.414], [-5.728, 5.615, 13.423], [1.613, 2.137, 13.426], [-4.844, 8.648, 13.481], [-7.04, 10.768, 13.5], [-2.722, 6.455, 13.517], [-1.893, 3.052, 14.473], [1.12, 3.885, 14.474], [-6.166, 7.322, 14.491], [-9.154, 6.465, 14.513], [-3.172, 8.186, 14.534], [-0.998, 6.033, 14.53], [0.26, 0.922, 14.533], [-4.004, 5.205, 14.597], [-8.262, 9.468, 14.594], [-0.158, 2.612, 15.696], [0.694, 5.615, 15.7], [-2.28, 4.735, 15.707], [-7.434, 6.057, 15.716], [-9.566, 8.185, 15.713], [2.822, 3.503, 15.707], [-5.296, 3.92, 15.722], [-6.575, 9.019, 15.724], [-4.457, 6.908, 15.732], [-7.856, 7.76, 16.943], [-4.858, 8.622, 16.945], [1.559, 2.197, 16.931], [-7.003, 10.76, 16.937], [-0.572, 4.334, 16.928], [-1.438, 1.347, 16.928], [-2.718, 6.472, 16.942], [-3.575, 3.475, 16.936], [-5.722, 5.621, 16.946], [0.276, 0.915, 18.139], [-8.286, 9.478, 18.142], [-1.862, 3.053, 18.138], [1.132, 3.912, 18.136], [-4.003, 5.193, 18.149], [-1.005, 6.049, 18.144], [-6.145, 7.334, 18.151], [-3.149, 8.19, 18.15], [-9.141, 6.478, 18.146], [-9.565, 8.196, 19.326], [-6.564, 9.054, 19.331], [-0.143, 2.633, 19.326], [2.854, 3.487, 19.323], [-2.283, 4.77, 19.33], [0.715, 5.63, 19.328], [-4.424, 6.908, 19.335], [-5.282, 3.91, 19.332], [-7.421, 6.054, 19.335], [-1.424, 1.349, 20.513], [1.573, 2.207, 20.51], [-3.566, 3.492, 20.52], [-0.569, 4.348, 20.516], [-5.704, 5.626, 20.525], [-2.708, 6.487, 20.525], [-7.848, 7.771, 20.516], [-4.848, 8.626, 20.521], [-6.992, 10.772, 20.514], [0.289, 0.922, 21.715], [-8.273, 9.492, 21.713], [-1.847, 3.066, 21.721], [1.152, 3.92, 21.715], [-3.994, 5.207, 21.731], [-0.991, 6.064, 21.726], [-6.125, 7.342, 21.723], [-3.128, 8.194, 21.731], [-9.123, 6.487, 21.718]]}, "structure_relaxed_in_r2scan": {"lattice_angstrom": [[3.854, 3.854, 0.0], [-11.561, 7.707, 0.0], [6.979, -2.006, 37.303]], "species": ["Ti", "Ti", "Ti", "Ti", "Ti", "Ti", "Ti", "Ti", "Ti", "N", "N", "N", "N", "N", "N", "N", "N", "N", "Ti", "Ti", "Ti", "Ti", "Ti", "Ti", "Ti", "Ti", "Ti", "P", "P", "P", "P", "P", "Ga", "Ga", "Ga", "Ga", "Ga", "P", "P", "P", "P", "P", "Ga", "Ga", "Ga", "Ga", "Ga", "P", "P", "P", "P", "P", "Ga", "Ga", "Ga", "Ga", "Ga", "P", "P", "P", "P", "P", "Ga", "Ga", "Ga", "Ga", "Ga", "P", "P", "P", "P", "P", "Ga", "Ga", "Ga", "Ga", "Ga", "P", "P", "P", "P", "P", "Ga", "Ga", "Ga", "Ga", "Ga", "P", "P", "P", "P", "P", "Ga", "Ga", "Ga", "Ga", "Ga", "P", "P", "P", "P", "P", "Ga", "Ga", "Ga", "Ga", "Ga", "P", "P", "P", "P", "P", "Ti", "Ti", "Ti", "Ti", "Ti", "Ti", "Ti", "Ti", "Ti", "N", "N", "N", "N", "N", "N", "N", "N", "N", "Ti", "Ti", "Ti", "Ti", "Ti", "Ti", "Ti", "Ti", "Ti", "N", "N", "N", "N", "N", "N", "N", "N", "N", "Ti", "Ti", "Ti", "Ti", "Ti", "Ti", "Ti", "Ti", "Ti", "N", "N", "N", "N", "N", "N", "N", "N", "N", "Ti", "Ti", "Ti", "Ti", "Ti", "Ti", "Ti", "Ti", "Ti", "N", "N", "N", "N", "N", "N", "N", "N", "N"], "cartesian_positions_angstrom": [[-1.119, 6.364, -14.382], [-2.012, 3.349, -14.363], [-3.25, 8.484, -14.368], [-6.258, 7.61, -14.346], [-4.144, 5.485, -14.334], [-9.291, 6.802, -14.34], [1.048, 4.186, -14.353], [0.145, 1.217, -14.322], [-8.381, 9.774, -14.337], [0.558, 5.898, -13.215], [-7.555, 6.313, -13.211], [-6.691, 9.354, -13.151], [-0.266, 2.912, -13.167], [-2.407, 5.079, -13.163], [-4.545, 7.203, -13.151], [-5.407, 4.219, -13.126], [-9.67, 8.504, -13.105], [2.718, 3.806, -13.101], [-0.692, 4.613, -12.123], [-4.982, 8.916, -12.101], [-2.868, 6.757, -12.109], [-7.932, 8.023, -12.053], [-3.711, 3.792, -12.061], [-1.621, 1.697, -12.026], [1.437, 2.466, -12.048], [-7.193, 11.13, -12.028], [-5.842, 5.92, -12.011], [-3.888, 5.578, -10.242], [0.048, 5.906, -10.226], [-7.713, 6.125, -10.227], [0.086, 1.499, -10.225], [-7.772, 9.597, -10.193], [-1.921, 5.798, -8.888], [-5.797, 9.663, -8.862], [-1.876, 1.899, -8.884], [-5.795, 5.808, -8.859], [-9.642, 9.646, -8.793], [-1.897, 3.851, -7.536], [-5.754, 7.727, -7.5], [-1.948, 7.722, -7.511], [1.908, 3.869, -7.468], [-9.633, 7.708, -7.462], [-7.714, 11.56, -6.123], [-3.848, 7.71, -6.123], [-7.689, 7.706, -6.134], [-0.012, 3.86, -6.122], [-3.846, 3.852, -6.164], [0.0, 1.927, -4.769], [-7.708, 5.781, -4.769], [-7.708, 9.634, -4.769], [0.0, 5.781, -4.769], [-3.854, 5.781, -4.769], [-5.781, 9.634, -3.406], [-1.927, 5.781, -3.406], [-5.781, 5.781, -3.406], [1.927, 1.927, -3.406], [-1.927, 1.927, -3.406], [-9.634, 7.708, -2.044], [-1.927, 7.708, -2.044], [-5.781, 7.708, -2.044], [1.927, 3.854, -2.044], [-1.927, 3.854, -2.044], [-3.854, 7.708, -0.681], [0.0, 3.854, -0.681], [-3.854, 3.854, -0.681], [-7.708, 7.708, -0.681], [3.854, 3.854, -0.681], [-7.708, 5.781, 0.681], [0.0, 5.781, 0.681], [-3.854, 5.781, 0.681], [-7.708, 9.634, 0.681], [0.0, 1.927, 0.681], [-1.927, 5.781, 2.044], [-9.634, 9.634, 2.044], [-1.927, 1.927, 2.044], [-5.781, 5.781, 2.044], [-5.781, 9.634, 2.044], [-1.927, 7.708, 3.406], [1.927, 3.854, 3.406], [-1.927, 3.854, 3.406], [-5.781, 7.708, 3.406], [-9.634, 7.708, 3.406], [0.0, 3.854, 4.769], [-7.708, 7.708, 4.769], [3.854, 3.854, 4.769], [-3.854, 3.854, 4.769], [-3.854, 7.708, 4.769], [-0.007, 5.783, 6.126], [-7.712, 9.629, 6.125], [0.003, 1.926, 6.126], [-3.877, 5.784, 6.137], [-7.696, 5.776, 6.142], [-1.944, 5.794, 7.477], [-1.928, 1.934, 7.478], [-5.784, 9.625, 7.479], [-9.634, 9.614, 7.495], [-5.784, 5.772, 7.546], [1.925, 3.852, 8.82], [-1.945, 3.873, 8.826], [-9.659, 7.676, 8.859], [-5.8, 7.733, 8.881], [-1.926, 7.67, 8.904], [-0.014, 3.858, 10.15], [-7.744, 7.72, 10.22], [-0.032, 0.016, 10.224], [-3.873, 7.7, 10.255], [-3.825, 3.796, 10.248], [0.033, 1.991, 11.551], [-8.061, 9.636, 11.586], [0.424, 5.689, 11.588], [-3.984, 5.728, 11.587], [-7.514, 5.817, 11.605], [-7.851, 7.772, 13.375], [-1.498, 1.414, 13.386], [-0.545, 4.345, 13.414], [-3.625, 3.551, 13.388], [-5.723, 5.639, 13.423], [1.602, 2.152, 13.418], [-4.833, 8.647, 13.475], [-6.994, 10.763, 13.459], [-2.694, 6.467, 13.487], [-1.886, 3.064, 14.462], [1.124, 3.891, 14.47], [-6.151, 7.335, 14.488], [-9.135, 6.472, 14.512], [-3.154, 8.187, 14.523], [-0.989, 6.048, 14.531], [0.276, 0.912, 14.511], [-3.977, 5.222, 14.577], [-8.246, 9.484, 14.571], [-0.151, 2.597, 15.705], [0.707, 5.637, 15.684], [-2.266, 4.736, 15.727], [-7.417, 6.07, 15.698], [-9.542, 8.187, 15.71], [2.827, 3.513, 15.69], [-5.276, 3.941, 15.719], [-6.567, 9.033, 15.731], [-4.444, 6.899, 15.744], [-7.852, 7.765, 16.936], [-4.848, 8.626, 16.944], [1.562, 2.198, 16.92], [-7.0, 10.768, 16.928], [-0.564, 4.34, 16.926], [-1.432, 1.344, 16.925], [-2.707, 6.483, 16.938], [-3.576, 3.478, 16.932], [-5.715, 5.621, 16.943], [0.284, 0.903, 18.151], [-8.294, 9.482, 18.148], [-1.86, 3.051, 18.141], [1.123, 3.913, 18.15], [-3.988, 5.194, 18.161], [-1.01, 6.047, 18.164], [-6.149, 7.325, 18.156], [-3.154, 8.198, 18.167], [-9.131, 6.477, 18.156], [-9.565, 8.193, 19.327], [-6.568, 9.055, 19.331], [-0.141, 2.629, 19.328], [2.847, 3.487, 19.321], [-2.282, 4.768, 19.335], [0.711, 5.627, 19.333], [-4.425, 6.914, 19.336], [-5.284, 3.909, 19.336], [-7.418, 6.051, 19.34], [-1.419, 1.352, 20.491], [1.58, 2.204, 20.506], [-3.557, 3.486, 20.502], [-0.587, 4.348, 20.521], [-5.696, 5.63, 20.513], [-2.713, 6.49, 20.525], [-7.857, 7.756, 20.506], [-4.847, 8.634, 20.511], [-6.999, 10.783, 20.5], [0.278, 0.913, 21.721], [-8.275, 9.486, 21.72], [-1.865, 3.057, 21.736], [1.143, 3.916, 21.723], [-4.0, 5.197, 21.74], [-0.994, 6.063, 21.743], [-6.136, 7.343, 21.733], [-3.138, 8.188, 21.74], [-9.137, 6.478, 21.73]]}}, {"contact_face": "(100)", "contact_strains_percent": [1.8, 1.8], "area_angstrom2": 74.3, "formula": "Ga40N54P43Ti56", "electron_barrier_eV": 1.26, "hole_barrier_eV": 0.97, "interface_energy_J_per_m2": 2.06, "k_mesh": [4, 4, 1], "largest_force_eV_per_angstrom": 0.084, "relaxation_settled": true, "thickest_mixed_layer_angstrom": 0.0, "contact_atoms": 110, "contact_atoms_over_3.6_angstrom_from_the_semiconductors": 81, "structure_from_the_learned_potential": {"lattice_angstrom": [[3.854, 7.707, 0.0], [-7.707, 3.854, 0.0], [-4.333, 0.249, 39.245]], "species": ["Ti", "N", "N", "N", "Ti", "Ti", "N", "N", "Ti", "N", "N", "Ti", "Ti", "Ti", "Ti", "N", "Ti", "Ti", "N", "Ti", "N", "Ti", "Ti", "N", "N", "Ti", "N", "N", "Ti", "N", "Ti", "P", "P", "P", "P", "Ga", "Ga", "Ga", "Ga", "Ga", "P", "P", "P", "P", "P", "Ga", "Ga", "Ga", "Ga", "Ga", "P", "P", "P", "P", "P", "Ga", "Ga", "Ga", "Ga", "Ga", "P", "P", "P", "P", "P", "Ga", "Ga", "Ga", "Ga", "Ga", "P", "P", "P", "P", "P", "Ga", "Ga", "Ga", "Ga", "Ga", "P", "P", "P", "P", "P", "Ga", "Ga", "Ga", "Ga", "Ga", "P", "P", "P", "P", "P", "Ga", "Ga", "Ga", "Ga", "Ga", "P", "P", "P", "P", "P", "Ga", "Ga", "Ga", "Ga", "Ga", "P", "P", "P", "P", "Ti", "N", "N", "Ti", "N", "N", "Ti", "N", "N", "N", "Ti", "Ti", "Ti", "Ti", "Ti", "N", "Ti", "Ti", "Ti", "N", "Ti", "N", "Ti", "N", "N", "Ti", "Ti", "N", "N", "N", "Ti", "N", "N", "N", "N", "N", "N", "N", "N", "Ti", "Ti", "Ti", "Ti", "Ti", "Ti", "Ti", "Ti", "N", "N", "N", "N", "N", "N", "N", "N", "Ti", "Ti", "Ti", "Ti", "Ti", "Ti", "Ti", "Ti", "N", "N", "N", "N", "N", "N", "N", "N", "Ti", "Ti", "Ti", "Ti", "Ti", "Ti", "Ti", "Ti"], "cartesian_positions_angstrom": [[-4.693, 9.554, -14.833], [-4.668, 4.706, -14.776], [0.125, 9.53, -14.763], [-1.796, 5.665, -14.773], [-0.821, 7.61, -14.813], [-6.634, 5.66, -14.803], [-0.825, 2.773, -14.749], [-5.642, 7.605, -14.74], [-2.736, 3.709, -14.794], [-2.765, 8.578, -14.732], [1.088, 6.633, -14.734], [-3.723, 6.684, -14.776], [0.162, 4.712, -14.772], [-1.85, 10.491, -14.751], [2.06, 8.528, -14.747], [-3.735, 11.461, -14.695], [-4.64, 4.698, -12.814], [-1.812, 5.651, -12.795], [-0.88, 7.61, -12.755], [-5.669, 7.513, -12.731], [-6.521, 5.686, -12.746], [-2.674, 8.534, -12.72], [-3.718, 1.841, -12.703], [2.008, 8.571, -12.688], [0.108, 4.685, -12.684], [-0.838, 2.818, -12.684], [-5.631, 2.827, -12.654], [-3.695, 6.602, -12.657], [0.954, 6.661, -12.647], [-2.744, 3.753, -12.628], [-7.541, 3.886, -12.578], [-4.659, 9.507, -11.327], [-0.15, 1.742, -10.363], [-0.027, 6.696, -10.129], [-0.049, 8.946, -10.108], [2.029, 5.892, -9.106], [-1.914, 1.759, -8.873], [-6.295, 5.823, -8.757], [-1.772, 9.56, -8.706], [-1.525, 5.884, -8.599], [1.899, 3.936, -7.635], [-1.929, 3.818, -7.606], [-5.756, 3.88, -7.553], [2.009, 7.635, -7.438], [-2.024, 7.724, -7.341], [0.063, 7.699, -6.093], [-3.817, 3.873, -6.138], [-3.986, 7.706, -6.085], [0.032, -0.008, -6.089], [-0.001, 3.862, -6.149], [-3.854, 1.927, -4.769], [-3.854, 5.781, -4.769], [-3.854, 9.634, -4.769], [0.0, 1.927, -4.769], [0.0, 5.781, -4.769], [1.927, 5.781, -3.406], [-1.927, 1.927, -3.406], [-1.927, 5.781, -3.406], [-1.927, 9.634, -3.406], [-5.781, 5.781, -3.406], [1.927, 7.708, -2.044], [-1.927, 3.854, -2.044], [-1.927, 7.708, -2.044], [-5.781, 3.854, -2.044], [1.927, 3.854, -2.044], [-3.854, 7.708, -0.681], [0.0, 0.0, -0.681], [0.0, 3.854, -0.681], [0.0, 7.708, -0.681], [-3.854, 3.854, -0.681], [-3.854, 9.634, 0.681], [0.0, 1.927, 0.681], [0.0, 5.781, 0.681], [0.0, 9.634, 0.681], [-3.854, 5.781, 0.681], [-1.927, 5.781, 2.044], [-1.927, 9.634, 2.044], [-5.781, 5.781, 2.044], [1.927, 5.781, 2.044], [-1.927, 1.927, 2.044], [-1.927, 7.708, 3.406], [-5.781, 3.854, 3.406], [1.927, 3.854, 3.406], [1.927, 7.708, 3.406], [-1.927, 3.854, 3.406], [0.0, 3.854, 4.769], [0.0, 7.708, 4.769], [-3.854, 3.854, 4.769], [-3.854, 7.708, 4.769], [-3.854, 11.561, 4.769], [-0.025, 5.781, 6.115], [-0.003, 9.651, 6.128], [-3.848, 5.763, 6.134], [-3.781, 9.631, 6.163], [-0.058, 1.928, 6.124], [1.937, 5.755, 7.407], [-5.825, 5.677, 7.425], [-1.985, 2.068, 7.529], [-1.923, 5.763, 7.526], [-1.836, 9.675, 7.591], [1.871, 3.759, 8.668], [1.985, 7.762, 8.721], [-1.908, 7.71, 8.949], [-5.74, 3.873, 8.991], [-1.997, 3.952, 9.046], [0.147, 7.187, 9.925], [-4.002, 7.413, 10.115], [0.062, 3.632, 10.203], [3.805, 7.634, 10.225], [-3.943, 4.864, 10.318], [-4.565, 9.453, 11.361], [0.874, 5.553, 11.418], [-0.079, 1.759, 11.633], [-4.196, 4.895, 12.841], [-6.28, 5.969, 13.836], [-2.261, 8.789, 13.912], [-3.223, 2.022, 13.937], [-1.327, 1.11, 13.933], [-1.297, 5.957, 13.966], [-5.209, 7.843, 13.961], [-4.234, 9.774, 13.959], [-7.108, 3.912, 13.985], [1.592, 6.935, 14.0], [-0.362, 3.131, 14.014], [0.606, 5.034, 14.003], [-3.191, 6.974, 14.0], [-2.179, 3.962, 14.027], [-5.225, 2.898, 14.025], [-0.316, 7.833, 14.091], [-6.141, 5.906, 15.973], [-5.19, 7.809, 16.032], [-7.091, 4.001, 16.04], [-3.224, 2.086, 16.051], [-3.256, 6.877, 16.003], [-1.341, 5.915, 16.067], [-5.167, 3.024, 16.012], [-0.326, 3.034, 16.08], [-2.286, 4.002, 16.021], [-1.299, 1.119, 16.023], [-2.307, 8.806, 16.08], [1.613, 6.897, 16.09], [-4.212, 9.761, 16.041], [-0.345, 7.85, 16.056], [0.618, 4.981, 16.057], [-4.234, 4.966, 16.112], [-1.316, 5.924, 18.175], [-0.352, 3.037, 18.175], [-5.171, 7.845, 18.158], [-4.21, 4.957, 18.147], [-3.239, 2.07, 18.162], [1.578, 6.89, 18.183], [-7.094, 3.993, 18.158], [-2.28, 8.81, 18.172], [-5.17, 3.025, 18.12], [-0.35, 7.851, 18.143], [-1.314, 1.106, 18.147], [-4.211, 9.773, 18.143], [-3.246, 6.887, 18.118], [-2.282, 3.997, 18.124], [0.614, 4.966, 18.148], [-6.141, 5.922, 18.129], [-2.277, 3.997, 20.262], [-1.312, 1.108, 20.264], [-6.13, 5.922, 20.255], [-5.166, 3.031, 20.255], [-0.351, 7.851, 20.271], [0.613, 4.961, 20.272], [-4.204, 9.774, 20.264], [-3.242, 6.885, 20.257], [-2.28, 8.813, 20.262], [-1.316, 5.926, 20.276], [1.576, 6.889, 20.268], [-5.17, 7.849, 20.261], [-4.207, 4.959, 20.248], [-3.242, 2.07, 20.263], [-0.351, 3.034, 20.263], [-7.095, 3.994, 20.263], [-3.237, 2.07, 22.35], [1.575, 6.89, 22.371], [-7.091, 3.993, 22.351], [-2.277, 8.812, 22.366], [-1.315, 5.926, 22.373], [-0.349, 3.035, 22.361], [-5.169, 7.851, 22.343], [-4.202, 4.958, 22.353], [-3.245, 6.886, 22.394], [-2.277, 3.999, 22.403], [0.61, 4.967, 22.404], [-6.134, 5.915, 22.385], [-5.173, 3.033, 22.386], [-0.352, 7.856, 22.404], [-1.306, 1.101, 22.387], [-4.202, 9.785, 22.388]]}, "structure_relaxed_in_r2scan": {"lattice_angstrom": [[3.854, 7.707, 0.0], [-7.707, 3.854, 0.0], [-4.278, 0.205, 39.173]], "species": ["Ti", "N", "N", "N", "Ti", "Ti", "N", "N", "Ti", "N", "N", "Ti", "Ti", "Ti", "Ti", "N", "Ti", "Ti", "N", "Ti", "N", "Ti", "Ti", "N", "N", "Ti", "N", "N", "Ti", "N", "Ti", "P", "P", "P", "P", "Ga", "Ga", "Ga", "Ga", "Ga", "P", "P", "P", "P", "P", "Ga", "Ga", "Ga", "Ga", "Ga", "P", "P", "P", "P", "P", "Ga", "Ga", "Ga", "Ga", "Ga", "P", "P", "P", "P", "P", "Ga", "Ga", "Ga", "Ga", "Ga", "P", "P", "P", "P", "P", "Ga", "Ga", "Ga", "Ga", "Ga", "P", "P", "P", "P", "P", "Ga", "Ga", "Ga", "Ga", "Ga", "P", "P", "P", "P", "P", "Ga", "Ga", "Ga", "Ga", "Ga", "P", "P", "P", "P", "P", "Ga", "Ga", "Ga", "Ga", "Ga", "P", "P", "P", "P", "Ti", "N", "N", "Ti", "N", "N", "Ti", "N", "N", "N", "Ti", "Ti", "Ti", "Ti", "Ti", "N", "Ti", "Ti", "Ti", "N", "Ti", "N", "Ti", "N", "N", "Ti", "Ti", "N", "N", "N", "Ti", "N", "N", "N", "N", "N", "N", "N", "N", "Ti", "Ti", "Ti", "Ti", "Ti", "Ti", "Ti", "Ti", "N", "N", "N", "N", "N", "N", "N", "N", "Ti", "Ti", "Ti", "Ti", "Ti", "Ti", "Ti", "Ti", "N", "N", "N", "N", "N", "N", "N", "N", "Ti", "Ti", "Ti", "Ti", "Ti", "Ti", "Ti", "Ti"], "cartesian_positions_angstrom": [[-4.745, 9.617, -14.81], [-4.712, 4.743, -14.721], [0.08, 9.575, -14.712], [-1.855, 5.7, -14.705], [-0.833, 7.684, -14.758], [-6.732, 5.702, -14.746], [-0.88, 2.822, -14.693], [-5.693, 7.633, -14.692], [-2.766, 3.704, -14.76], [-2.808, 8.615, -14.688], [1.04, 6.67, -14.682], [-3.784, 6.76, -14.752], [0.152, 4.75, -14.741], [-1.929, 10.505, -14.739], [2.026, 8.545, -14.719], [-3.782, 11.496, -14.654], [-4.671, 4.728, -12.777], [-1.886, 5.704, -12.714], [-0.935, 7.67, -12.743], [-5.693, 7.536, -12.693], [-6.561, 5.714, -12.712], [-2.719, 8.571, -12.682], [-3.756, 1.889, -12.628], [1.957, 8.617, -12.682], [0.054, 4.716, -12.66], [-0.891, 2.895, -12.613], [-5.683, 2.875, -12.651], [-3.749, 6.647, -12.616], [0.862, 6.67, -12.602], [-2.794, 3.786, -12.582], [-7.594, 3.943, -12.53], [-4.784, 9.557, -11.443], [-0.218, 1.721, -10.348], [-0.163, 6.77, -10.172], [-0.302, 8.986, -10.074], [2.902, 5.78, -9.001], [-2.061, 1.741, -8.903], [-6.32, 5.788, -8.714], [-2.26, 9.549, -8.741], [-1.556, 5.889, -8.635], [1.97, 3.92, -7.643], [-1.93, 3.809, -7.619], [-5.739, 3.86, -7.524], [2.006, 7.569, -7.526], [-1.953, 7.715, -7.296], [0.086, 7.683, -6.124], [-3.819, 3.884, -6.156], [-3.934, 7.674, -6.095], [0.018, 0.011, -6.128], [0.02, 3.869, -6.19], [-3.854, 1.927, -4.769], [-3.854, 5.781, -4.769], [-3.854, 9.634, -4.769], [0.0, 1.927, -4.769], [0.0, 5.781, -4.769], [1.927, 5.781, -3.406], [-1.927, 1.927, -3.406], [-1.927, 5.781, -3.406], [-1.927, 9.634, -3.406], [-5.781, 5.781, -3.406], [1.927, 7.708, -2.044], [-1.927, 3.854, -2.044], [-1.927, 7.708, -2.044], [-5.781, 3.854, -2.044], [1.927, 3.854, -2.044], [-3.854, 7.708, -0.681], [0.0, 0.0, -0.681], [0.0, 3.854, -0.681], [0.0, 7.708, -0.681], [-3.854, 3.854, -0.681], [-3.854, 9.634, 0.681], [0.0, 1.927, 0.681], [0.0, 5.781, 0.681], [0.0, 9.634, 0.681], [-3.854, 5.781, 0.681], [-1.927, 5.781, 2.044], [-1.927, 9.634, 2.044], [-5.781, 5.781, 2.044], [1.927, 5.781, 2.044], [-1.927, 1.927, 2.044], [-1.927, 7.708, 3.406], [-5.781, 3.854, 3.406], [1.927, 3.854, 3.406], [1.927, 7.708, 3.406], [-1.927, 3.854, 3.406], [0.0, 3.854, 4.769], [0.0, 7.708, 4.769], [-3.854, 3.854, 4.769], [-3.854, 7.708, 4.769], [-3.854, 11.561, 4.769], [-0.023, 5.786, 6.116], [-0.003, 9.651, 6.127], [-3.851, 5.764, 6.14], [-3.792, 9.631, 6.164], [-0.063, 1.93, 6.124], [1.929, 5.754, 7.423], [-5.835, 5.677, 7.434], [-1.987, 2.061, 7.539], [-1.919, 5.764, 7.533], [-1.843, 9.674, 7.582], [1.849, 3.764, 8.681], [1.971, 7.752, 8.735], [-1.915, 7.722, 8.945], [-5.751, 3.868, 8.986], [-2.011, 3.948, 9.047], [0.12, 7.192, 9.952], [-4.006, 7.39, 10.104], [0.04, 3.63, 10.222], [3.793, 7.619, 10.233], [-3.958, 4.845, 10.34], [-4.583, 9.428, 11.372], [0.873, 5.552, 11.436], [-0.086, 1.746, 11.668], [-4.186, 4.856, 12.764], [-6.243, 5.999, 13.826], [-2.259, 8.772, 13.907], [-3.222, 2.018, 13.947], [-1.359, 1.095, 13.918], [-1.298, 5.948, 13.964], [-5.201, 7.819, 13.978], [-4.22, 9.769, 13.939], [-7.086, 3.898, 14.009], [1.597, 6.935, 14.003], [-0.345, 3.135, 14.019], [0.594, 5.045, 14.006], [-3.167, 6.945, 13.988], [-2.178, 3.974, 14.019], [-5.2, 2.889, 14.005], [-0.314, 7.823, 14.093], [-6.127, 5.907, 15.968], [-5.175, 7.784, 16.05], [-7.064, 4.028, 16.035], [-3.198, 2.124, 16.069], [-3.237, 6.886, 15.991], [-1.359, 5.868, 16.077], [-5.161, 3.018, 15.999], [-0.303, 2.98, 16.061], [-2.264, 3.99, 16.012], [-1.296, 1.105, 16.002], [-2.347, 8.852, 16.063], [1.701, 6.886, 16.084], [-4.202, 9.766, 16.035], [-0.336, 7.843, 16.038], [0.622, 4.974, 16.048], [-4.252, 4.965, 16.13], [-1.305, 5.92, 18.176], [-0.345, 3.039, 18.166], [-5.161, 7.844, 18.149], [-4.2, 4.949, 18.138], [-3.236, 2.068, 18.154], [1.581, 6.88, 18.172], [-7.08, 3.989, 18.145], [-2.27, 8.804, 18.166], [-5.132, 2.98, 18.118], [-0.344, 7.833, 18.127], [-1.362, 1.087, 18.148], [-4.214, 9.737, 18.147], [-3.196, 6.885, 18.107], [-2.258, 4.001, 18.115], [0.617, 5.022, 18.13], [-6.127, 5.945, 18.14], [-2.269, 3.989, 20.243], [-1.298, 1.101, 20.258], [-6.128, 5.914, 20.258], [-5.168, 3.024, 20.244], [-0.341, 7.847, 20.228], [0.621, 4.953, 20.252], [-4.194, 9.778, 20.246], [-3.235, 6.886, 20.234], [-2.246, 8.778, 20.278], [-1.319, 5.94, 20.273], [1.554, 6.908, 20.262], [-5.166, 7.8, 20.22], [-4.214, 4.976, 20.222], [-3.244, 2.054, 20.235], [-0.327, 3.016, 20.246], [-7.063, 4.02, 20.221], [-3.23, 2.07, 22.325], [1.584, 6.882, 22.348], [-7.086, 3.987, 22.319], [-2.276, 8.808, 22.34], [-1.32, 5.923, 22.358], [-0.343, 3.026, 22.331], [-5.162, 7.843, 22.313], [-4.194, 4.953, 22.325], [-3.286, 6.861, 22.368], [-2.253, 3.965, 22.377], [0.634, 4.93, 22.372], [-6.158, 5.896, 22.366], [-5.18, 3.075, 22.357], [-0.323, 7.864, 22.352], [-1.259, 1.095, 22.354], [-4.205, 9.812, 22.339]]}}], "notes_on_the_results": {"notes": ["in cells 1 and 2 the two interfaces together are rich in the semiconductor's anions, as the search could choose among a face's endings and add atoms; a real contact with fewer to draw on could have another barrier", "the search could add or remove atoms at the chemical potentials given, as if from a reservoir, and the interface energy includes what that gained; had the two crystals been their only source, with pure elements left over, the same cells would give 3.27 J/m², or less if those elements reacted in turn"]}, "run_times": ["structure search with the learned potential PET-MAD, 7 runs (109 to 240 atoms): 354 to 1,120 s each on 16 vCPUs (AMD EPYC, Intel Xeon).", "r²SCAN relaxation in our DFT code, 2 runs (184 to 193 atoms): 274 to 322 s each on 16 vCPUs (AMD EPYC, Intel Xeon).", "r²SCAN single point in our DFT code (184 atoms): 1,195 s on 16 vCPUs (Intel Xeon).", "r²SCAN single point in our DFT code (193 atoms): 384 s on 16 vCPUs (Intel Xeon)."]}